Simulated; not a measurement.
{"film": "amorphous In–Ga–Zn oxide (In:Ga:Zn = 5:1:3)", "defect": "an oxygen vacancy", "method": "Plane-wave PAW DFT in VASP 6.6.1, with the potentials In_d, Ga_d_GW, Zn, O and H, at 450 eV, in a periodic amorphous cell of about 72 metal atoms, made self-consistent at the one k-point (¼, ¼, ¼). Each run begins with a rough one in PBEsol, which in a charged cell gives a BRMIX warning, as it starts from neutral atoms. Every run is a single point at a structure that r²SCAN relaxed in our DFT code, in a cell that a learned potential had quenched. A defect's structure is a minimum from a search about one site. It needn't be the lowest there, nor its charge the stable one. The cell has one defect for about 100 O, and a uniform background cancels any charge. Its O are matched to the perfect film's by the least movement, which also names any vacant site, and a distance from the defect is from the nearest of that site and its H. r²SCAN and LAK are meta-GGAs, and HSE06 is a screened hybrid. A shift is a core electron's binding energy, as XPS sees it, less its element's mean in the perfect cell. An initial-state shift has no hole, and is that of the depth of r²SCAN's 1s level, for the metals too. A shift with the hole comes from the cost in total energy of taking an electron from one atom's O 1s, In 3d, Ga 2p or Zn 2p shell and out of the cell, while the valence electrons relax, without spin, and the atoms and the other core electrons are held. That cost less the 1s level's depth is set against its mean over eight O, or two atoms of that metal, drawn at random from the perfect cell, and the difference is added to the initial-state shift. A defect's cell is aligned with the perfect one on the levels of the half of the atoms that lie furthest from the defect. The atoms described are any hydroxyl's O, the nearest metal to any H on metal and, where electrons are trapped, the nearby metal or pair of metals whose spheres gain most s electrons in r²SCAN. Beside an H, those must also match the metals that hold the electrons in our DFT code. If that leaves no O or no metal, the most changed one is added, which is that within 4 Å whose 1s level the defect moves most, up or down. In, Ga and Zn count as bonded to O within 2.65, 2.35 and 2.5 Å, and to H within 2.45, 2.2 and 2.25, and H to O within 1.3.", "film's_making": "The film is modelled by 6 cubic, periodic and stoichiometric cells of 168 atoms, with no surface and no hydrogen of their own. A learned potential cooled each from a melt, at 10 K/ps from 1,900 to 700 K, at no pressure. 2 more of this film's cells were dropped for beginning to crystallise. r²SCAN relaxed the cells to zero pressure, though a cube keeps a shear stress of about 1 GPa, and aged them: it put a vacancy (neutral, and +2) or a proton at each O, or a hydride beside each metal atom, relaxed, undid that and relaxed again, and kept any form that was over 0.04 eV lower with no O–O or metal–metal bond. A wider search can still find lower ones. A sputtered or ALD film isn't made so, and its structure may differ.", "known_errors": "An initial-state shift can have the wrong sign beside a defect: in our first 450 or so defects, r²SCAN's hole added 0.4 to 1.0 eV at a hydroxyl, and took 0.3 to 1.0 eV from a metal with trapped electrons, 0.2 ± 0.1 from a hydride's metal and 0.1 ± 0.2 from an O beside a vacancy. Beside a charged defect that was alone, with no free carriers, the shifts would be roughly 0.2 eV higher for each positive charge and lower for each negative one, which can be 100% of them, and that isn't added. The few drawn atoms leave the zero of the shifts with a hole unsure by about 0.04 eV, or 8% of a shift of 0.5 eV. In five defects' cells, a cutoff of 600 eV or four k-points moved r²SCAN's shifts by at most 0.01 eV, or 2% of their mean size. Between gases, such shifts were within about 5% of those of PySCF with all electrons, though each metal had only two or three gases. No larger cell was tried, and no second code has repeated a film.", "lab_check": "Against hydroxyls' measured O 1s shifts in eight crystalline hydroxides and oxyhydroxides, r²SCAN's were 14% (0.16 eV) off on average, mostly too small, which passes our bar of 25%. LAK's and HSE06's were 12% off. In amorphous InGaZnO₄, ZnGa₂O₄ and ZnAl₂O₄, seven separations of O 1s from a metal's line, less the same in that metal's own oxide, were 92% (0.23 eV) off in r²SCAN, which misses that bar, though the sources themselves scatter by 0.1 to 0.3 eV. The shifts of metal–metal bonds in GaSe and InSe had the right sign and were 33% too small, but are too few for a test. No shift at a vacancy or a hydride was checked.", "series": "XPS shifts: oxygen vacancies in amorphous In–Ga–Zn oxide (In:Ga:Zn = 5:1:3)", "cell": {"name": "cell 6, site 143", "atoms_with_no_defect": "In40 Ga8 Zn24 O96", "side_Å": 12.89, "film's_density_g/cm³": 6.31}, "charge": "+2", "metals_about_the_vacant_site_in_the_perfect_film": "In2Zn2", "atoms_within_4_Å_of_the_defect_or_described_below,_by_their_numbers_in_this_cell,_xyz_in_Å": "the vacant site: 0.00 0.00 0.00; O 101: -1.86 -1.15 0.08; In 13: -1.79 0.81 -1.19; In 39: 1.41 0.81 1.85; O 74: 2.21 1.18 0.00; Zn 55: -0.32 -2.41 0.64; O 90: 0.93 -1.43 1.88; O 96: 0.80 0.67 -2.42; O 154: -0.73 2.57 -0.56; Zn 64: 2.27 -0.20 -1.52; Zn 69: 1.06 2.29 -1.30; O 141: -0.16 -2.82 -1.24; O 162: -0.01 0.54 3.35; O 144: -2.43 -0.67 -2.58; Ga 40: -3.48 -0.62 0.79; O 99: -3.56 1.08 -0.07; O 164: 0.94 2.95 2.07; In 2: -2.18 -2.76 -1.74", "about_this_form": ["The perfect film here is a lower form of the cell, to which the search for this defect led, though the drawn atoms are the first form's.", "The film doesn't go back once this defect is undone, so its changes include a lasting rearrangement."], "atoms": [{"line": "O 1s of atom 74", "is": "the most changed O within 4 Å", "neighbours_(and_how_many_O_each_metal_has)": "In at 2.05 Å (5 O), Zn at 2.05 Å (4 O), Zn at 2.06 Å (4 O), In at 2.16 Å (5 O)", "from_the_defect_Å": 2.5, "in_the_perfect_film": "Zn at 1.92 Å (4 O), In at 2.03 Å (5 O), In at 2.07 Å (6 O)", "moved_from_there_Å": 0.6, "initial-state_shift_in_r²SCAN_eV": 0.95, "of_which_the_change_from_the_perfect_film_eV": 1.33, "shift_with_the_hole_eV": {"r²SCAN": 0.86, "LAK": 0.87, "HSE06": 0.92}}, {"line": "Zn 2p of atom 64", "is": "the most changed metal within 4 Å", "neighbours": "O at 1.87, 1.94, 2.05 and 2.14 Å; nearest metal Zn at 2.78 Å", "from_the_defect_Å": 2.74, "in_the_perfect_film": "O at 1.92, 2.01, 2.03 and 2.07 Å; nearest metal Zn at 2.93 Å", "moved_from_there_Å": 1.32, "initial-state_shift_in_r²SCAN_eV": 0.45, "of_which_the_change_from_the_perfect_film_eV": 0.57, "shift_with_the_hole_eV": {"r²SCAN": 0.47, "LAK": 0.46, "HSE06": 0.51}}], "other_atoms_within_4_Å": {"columns": "the atom (and its neighbours), its distance from the defect in Å, its initial-state shift in r²SCAN, and the change in that from the perfect film, in eV", "rows": ["O 101 (In2GaZn, was InGaZn) 2.19 0.24 0.68", "In 13 (5 O) 2.30 0.62 0.39", "In 39 (5 O, was 6 O) 2.46 0.17 0.49", "Zn 55 (4 O, was 5 O) 2.51 0.01 0.21", "O 90 (In2GaZn) 2.54 0.64 0.26", "O 96 (GaZn2) 2.64 0.49 0.40", "O 154 (In2Zn2) 2.73 0.50 0.27", "Zn 69 (4 O) 2.84 0.34 0.47", "O 141 (In2Zn, was In2Zn2) 3.09 -0.52 -0.42", "O 162 (In2Ga) 3.39 -0.01 0.29", "O 144 (In3Zn) 3.61 0.27 0.20", "Ga 40 (4 O) 3.62 -0.23 -0.14", "O 99 (In2GaZn) 3.72 0.24 -0.17", "O 164 (In2Zn2) 3.73 0.23 0.34", "In 2 (6 O) 3.92 -0.23 0.43"]}, "initial-state_shifts_in_r²SCAN_of_the_cell's_95_O": {"mean_change_from_the_perfect_film_of_the_10_within_4_Å_eV": 0.32, "greatest_eV": {"here": 0.95, "at_the_same_sites_in_the_perfect_film": 0.62}, "number_over_+0.8_eV": {"here": 1, "at_the_same_sites_in_the_perfect_film": 0}}, "rough_addition_to_the_shifts_beside_the_defect_if_it_were_alone,_with_no_background_or_free_carriers,_as_a_point_charge_in_the_film's_calculated_static_permittivity_eV": 0.36, "mean_seconds_for_one_hole_on_16_vCPUs,_with_the_last_two_starting_from_r²SCAN's_orbitals": {"the start in PBEsol": 239, "r²SCAN": 420, "LAK": 563, "HSE06": 2334}, "run_times": ["r²SCAN ground state, with core levels and field gradients, in VASP, 2 runs (167 to 168 atoms): 637 to 761 s each on 16 vCPUs (AMD EPYC).", "single points with a core hole in r²SCAN, then LAK, then HSE06, in VASP, 2 runs (167 atoms): 3,283 to 3,833 s each on 16 vCPUs (AMD EPYC, Intel Xeon).", "LAK ground state, with core levels and field gradients, in VASP (167 atoms): 720 s on 16 vCPUs (Intel Xeon).", "HSE06 ground state, with core levels and field gradients, in VASP (167 atoms): 2,070 s on 16 vCPUs (AMD EPYC)."]}